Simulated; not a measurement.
{"formula": "SrLaMnN4", "space_group": "P2_1/m", "property": "band gap under pressure", "method": {"name": "r²SCAN, from cells of slightly less and more volume with the shape and atoms relaxed, at 0 K", "program": "dft", "known_error": "In our tests of r²SCAN on nine mostly stiff crystals without moments, the gap's dE/d ln V was on average 1.0 eV from the measured one and its dE/dP 7 meV per GPa, though a soft crystal's error per GPa can be many times that."}, "notes": ["The remaining notes are on the crystal's structure and ground state.", "The gap in r²SCAN is typically 20 to 30% too narrow, by our tests."], "caution": "Some of these results are doubtful; see the notes after them.", "structure": {"cell": {"a": 5.777, "b": 5.438, "c": 7.274, "beta": 106.37}, "sites": [["Sr", "2e", 0.2195, 0.25, 0.4404], ["La", "2e", 0.2683, 0.25, 0.9588], ["Mn", "2e", 0.7169, 0.25, 0.7927], ["N", "2e", 0.8702, 0.25, 0.0278], ["N", "2e", 0.9188, 0.25, 0.6643], ["N", "4f", 0.4627, 0.5048, 0.2504]], "relaxed_in": "r²SCAN", "starting_structure": "a calculated one from the Alexandria database"}, "values": {"gap_slope_with_pressure_meV_per_GPa": 1.3, "gap_slope_with_log_volume_eV": -0.08, "least_direct_gap_slope_with_log_volume_eV": -0.64, "hydrostatic_bulk_modulus_GPa": 64.8}, "ground_state": {"method": "r²SCAN", "program": "dft", "energy_above_hull_meV_per_atom": 71, "band_gap_eV": 1.4, "magnetic_order": "none"}, "notes_on_the_results": {"notes": ["With 2% less and more volume (steps of 0.02 in ln V), and the shape and atoms relaxed, the pressure changes by +1.34 and −1.25 GPa, which is a bulk modulus of 64.8 GPa. Each 1% of volume changes a by 0.34%, b by 0.23% and c by 0.26%, and the angles too.", "The r²SCAN gap changes by +1 meV when squeezed and by −2 meV when stretched, so dE/d ln V is −0.08 eV and dE/dP is 1.3 meV per GPa.", "The least direct gap changes by +13 meV when squeezed and by −13 meV when stretched, so its dE/d ln V is −0.64 eV and its dE/dP is 9.8 meV per GPa.", "A slope of under 1 eV in the volume is within the method's error, so even its sign is unsure."]}, "run_times": {"this_property": ["r²SCAN relaxation in a fixed cell, 9 runs (14 atoms, 180 k-points): from 17 s (4 steps) to 36 s (6 steps) on 16 vCPUs, summing to 3.4 min.", "r²SCAN single point with band energies (14 atoms, 48 k-points, bands at 72 k-points): 7 s on 16 vCPUs (AMD EPYC).", "r²SCAN single point with band energies, 2 runs (14 atoms, 48 k-points, bands at 48 k-points): 18 s each on 4 vCPUs (AMD EPYC).", "Together these used 59 vCPU-minutes."]}}